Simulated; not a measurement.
{"formula": "ZrNi6Zn6", "space_group": "Immm", "property": "Bader charges", "method": {"name": "r²SCAN, with Bader's analysis of the density", "program": "our DFT code", "known_error": "In our tests on over 100 crystals, our DFT code's and VASP's mean charges of an element differed by 0.01 e in the median, and by about 0.3 e at most, in perchlorates, where our DFT code's match a calculation with all the electrons."}, "notes": ["Sites are numbered by element in the order of the structure's list, and are given only where an element's atoms differ by 0.05 e or more.", "A Bader charge is not an oxidation state: in a salt it's usually smaller, and in an alloy it also counts how the atoms share the space.", "Our own script averages the atoms' charges, and gives any maximum of the density on a bond between two like atoms of a non-metal or metalloid to those atoms.", "Electrons between the atoms, as in an electride, count as an atom's unless the density has a maximum there."], "values": {"mean_charges_e": {"Zr": 1.67, "Ni": -0.37, "Zn": 0.09}, "charges_of_unlike_sites_e": {"Zn1": 0.11, "Zn2": 0.13, "Zn3": 0.02}, "mean_basin_volumes_Å3": {"Zr": 14.3, "Ni": 12.5, "Zn": 12.8}}, "structure": {"cell": {"a": 4.838, "b": 8.149, "c": 8.405}, "sites": [["Zr", "2a", 0, 0, 0], ["Ni", "4h", 0, 0.2753, 0.5], ["Ni", "8k", 0.25, 0.25, 0.25], ["Zn", "4g", 0, 0.3402, 0], ["Zn", "4i", 0, 0, 0.349], ["Zn", "4j", 0.5, 0, 0.1988]], "relaxed_in": "r²SCAN", "starting_structure": "a calculated one from the Alexandria database"}, "ground_state": {"method": "r²SCAN", "program": "our DFT code", "energy_above_hull_meV_per_atom": 52, "magnetic_order": "none"}, "run_times": {"this_property": ["Our DFT code, r²SCAN single point with Bader charges (13 atoms, 540 k-points): 20 s on 16 vCPUs (AMD EPYC)."]}}